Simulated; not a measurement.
{"series": "addition to dangling bonds, as the reaction changes (crystal: diamond; face: (111); cover of the other sites: H; other atom's group: H; at a bare C atom)", "what_changes": "the reaction", "about": "These values are gathered from the members' own records, and the series may have further members that aren't given here. A pair of members is compared in the methods that have both. The methods disagree on it if two put it in opposite orders, each by more than any stated margin, and it's otherwise too close to tell if one is within that margin. Signs are counted likewise. A percentage is null where the mean size is within the margin. Agreement between methods doesn't show that they're right.", "quantities": [{"quantity": "the barrier from the lowest earlier minimum on the surface to the saddle, in eV", "methods_and_checks": ["Plane-wave PAW DFT on slabs in the DFT code, with no zero-point terms. A learned potential proposed the structures, r²SCAN+rVV10 converged them, and any other method is a single point on those. This sort of step missed our check against measurements. Against the measured activation energy of acetylene's sticking on Si(001), with zero-point terms added and the lowest of our mechanisms, r²SCAN+rVV10 was 0.50 eV too low (311% of its size). On the same structures the error was 0.48 eV (302%) in HSE06-D3(BJ), 0.41 eV (255%) in rev-vdW-DF2, 0.01 eV (6%) in RPBE. An apparent activation energy of sticking is only a rough measure of the saddle's energy from the gas. RPBE has no dispersion term, so can put a state that dispersion binds, as it does a large adsorbed molecule, far too high. The methods' agreement is therefore also counted without it. A value “on a cluster” is a hybrid's on the slab, corrected to the named method on a cluster that is cut from it, and so isn't independent of that hybrid's."], "members": [{"member": "C₂H₂(g) → C₂H₂*", "r²SCAN+rVV10": 0.27, "CCSD(T) on a cluster": 0.38, "HSE06-D3(BJ)": 0.35, "rev-vdW-DF2": 0.24, "RPBE": 0.56, "ωB97M-V": 0.4}, {"member": "C₂H₄(g) → C₂H₄*", "note": "Its own record lists a doubt.", "r²SCAN+rVV10": 0.24, "CCSD(T) on a cluster": 0.37, "HSE06-D3(BJ)": 0.31, "rev-vdW-DF2": 0.22, "RPBE": 0.61, "ωB97M-V": 0.39}, {"member": "SiH₂(g) → SiH₂*", "note": "A path with no barrier was found."}], "agreement": {"margin": 0.03, "all methods but CCSD(T) on a cluster and RPBE": {"on_each_member's_sign": {"agree": 2, "disagree": 0}, "on_each_pair's_order": {"agree": 0, "disagree": 0, "too_close_to_tell": 1}}, "all methods": {"on_each_member's_sign": {"agree": 2, "disagree": 0}, "on_each_pair's_order": {"agree": 0, "disagree": 1}}, "HSE06-D3(BJ) against r²SCAN+rVV10": {"on_each_member's_sign": {"agree": 2, "disagree": 0}, "on_each_pair's_order": {"agree": 0, "disagree": 0, "too_close_to_tell": 1}, "mean_difference": 0.075, "mean_absolute_difference_as_percent_of_the_mean_size": 29.4, "mean_absolute_difference_in_changes_between_members_as_percent_of_their_mean_size": 33.3}, "rev-vdW-DF2 against r²SCAN+rVV10": {"on_each_member's_sign": {"agree": 2, "disagree": 0}, "on_each_pair's_order": {"agree": 0, "disagree": 0, "too_close_to_tell": 1}, "mean_difference": -0.025, "mean_absolute_difference_as_percent_of_the_mean_size": 9.8, "mean_absolute_difference_in_changes_between_members_as_percent_of_their_mean_size": 33.3}, "ωB97M-V against r²SCAN+rVV10": {"on_each_member's_sign": {"agree": 2, "disagree": 0}, "on_each_pair's_order": {"agree": 0, "disagree": 0, "too_close_to_tell": 1}, "mean_difference": 0.14, "mean_absolute_difference_as_percent_of_the_mean_size": 54.9, "mean_absolute_difference_in_changes_between_members_as_percent_of_their_mean_size": 66.7}, "CCSD(T) on a cluster against r²SCAN+rVV10": {"on_each_member's_sign": {"agree": 2, "disagree": 0}, "on_each_pair's_order": {"agree": 0, "disagree": 0, "too_close_to_tell": 1}, "mean_difference": 0.12, "mean_absolute_difference_as_percent_of_the_mean_size": 47.1, "mean_absolute_difference_in_changes_between_members_as_percent_of_their_mean_size": 66.7}, "RPBE against r²SCAN+rVV10": {"on_each_member's_sign": {"agree": 2, "disagree": 0}, "on_each_pair's_order": {"agree": 0, "disagree": 0, "too_close_to_tell": 1}, "mean_difference": 0.33, "mean_absolute_difference_as_percent_of_the_mean_size": 129.4, "mean_absolute_difference_in_changes_between_members_as_percent_of_their_mean_size": 266.7}}}, {"quantity": "the largest rise on the whole way from the reactants to the products, any desorption included, in eV", "methods_and_checks": ["Plane-wave PAW DFT on slabs in the DFT code, with no zero-point terms. A learned potential proposed the structures, r²SCAN+rVV10 converged them, and any other method is a single point on those. This sort of step missed our check against measurements. Against the measured activation energy of acetylene's sticking on Si(001), with zero-point terms added and the lowest of our mechanisms, r²SCAN+rVV10 was 0.50 eV too low (311% of its size). On the same structures the error was 0.48 eV (302%) in HSE06-D3(BJ), 0.41 eV (255%) in rev-vdW-DF2, 0.01 eV (6%) in RPBE. An apparent activation energy of sticking is only a rough measure of the saddle's energy from the gas. RPBE has no dispersion term, so can put a state that dispersion binds, as it does a large adsorbed molecule, far too high. The methods' agreement is therefore also counted without it. A value “on a cluster” is a hybrid's on the slab, corrected to the named method on a cluster that is cut from it, and so isn't independent of that hybrid's."], "members": [{"member": "C₂H₂(g) → C₂H₂*", "r²SCAN+rVV10": 0.27, "CCSD(T) on a cluster": 0.38, "HSE06-D3(BJ)": 0.35, "rev-vdW-DF2": 0.24, "RPBE": 0.59, "ωB97M-V": 0.4}, {"member": "C₂H₄(g) → C₂H₄*", "note": "Its own record lists a doubt.", "r²SCAN+rVV10": 0.24, "CCSD(T) on a cluster": 0.37, "HSE06-D3(BJ)": 0.31, "rev-vdW-DF2": 0.22, "RPBE": 0.75, "ωB97M-V": 0.39}, {"member": "SiH₂(g) → SiH₂*", "note": "No saddle was found. Its own record lists a doubt.", "r²SCAN+rVV10": 0.0}], "agreement": {"margin": 0.03, "all methods but CCSD(T) on a cluster and RPBE": {"on_each_member's_sign": {"agree": 2, "disagree": 0}, "on_each_pair's_order": {"agree": 0, "disagree": 0, "too_close_to_tell": 1}}, "all methods": {"on_each_member's_sign": {"agree": 2, "disagree": 0}, "on_each_pair's_order": {"agree": 0, "disagree": 1}}, "HSE06-D3(BJ) against r²SCAN+rVV10": {"on_each_member's_sign": {"agree": 2, "disagree": 0}, "on_each_pair's_order": {"agree": 0, "disagree": 0, "too_close_to_tell": 1}, "mean_difference": 0.075, "mean_absolute_difference_as_percent_of_the_mean_size": 29.4, "mean_absolute_difference_in_changes_between_members_as_percent_of_their_mean_size": 33.3}, "rev-vdW-DF2 against r²SCAN+rVV10": {"on_each_member's_sign": {"agree": 2, "disagree": 0}, "on_each_pair's_order": {"agree": 0, "disagree": 0, "too_close_to_tell": 1}, "mean_difference": -0.025, "mean_absolute_difference_as_percent_of_the_mean_size": 9.8, "mean_absolute_difference_in_changes_between_members_as_percent_of_their_mean_size": 33.3}, "ωB97M-V against r²SCAN+rVV10": {"on_each_member's_sign": {"agree": 2, "disagree": 0}, "on_each_pair's_order": {"agree": 0, "disagree": 0, "too_close_to_tell": 1}, "mean_difference": 0.14, "mean_absolute_difference_as_percent_of_the_mean_size": 54.9, "mean_absolute_difference_in_changes_between_members_as_percent_of_their_mean_size": 66.7}, "CCSD(T) on a cluster against r²SCAN+rVV10": {"on_each_member's_sign": {"agree": 2, "disagree": 0}, "on_each_pair's_order": {"agree": 0, "disagree": 0, "too_close_to_tell": 1}, "mean_difference": 0.12, "mean_absolute_difference_as_percent_of_the_mean_size": 47.1, "mean_absolute_difference_in_changes_between_members_as_percent_of_their_mean_size": 66.7}, "RPBE against r²SCAN+rVV10": {"on_each_member's_sign": {"agree": 2, "disagree": 0}, "on_each_pair's_order": {"agree": 0, "disagree": 0, "too_close_to_tell": 1}, "mean_difference": 0.415, "mean_absolute_difference_as_percent_of_the_mean_size": 162.7, "mean_absolute_difference_in_changes_between_members_as_percent_of_their_mean_size": 633.3}}}, {"quantity": "the saddle's energy from the gas, in eV", "methods_and_checks": ["Plane-wave PAW DFT on slabs in the DFT code, with no zero-point terms. A learned potential proposed the structures, r²SCAN+rVV10 converged them, and any other method is a single point on those. This sort of step missed our check against measurements. Against the measured activation energy of acetylene's sticking on Si(001), with zero-point terms added and the lowest of our mechanisms, r²SCAN+rVV10 was 0.50 eV too low (311% of its size). On the same structures the error was 0.48 eV (302%) in HSE06-D3(BJ), 0.41 eV (255%) in rev-vdW-DF2, 0.01 eV (6%) in RPBE. An apparent activation energy of sticking is only a rough measure of the saddle's energy from the gas. RPBE has no dispersion term, so can put a state that dispersion binds, as it does a large adsorbed molecule, far too high. The methods' agreement is therefore also counted without it. A value “on a cluster” is a hybrid's on the slab, corrected to the named method on a cluster that is cut from it, and so isn't independent of that hybrid's."], "members": [{"member": "C₂H₂(g) → C₂H₂*", "r²SCAN+rVV10": 0.05, "CCSD(T) on a cluster": 0.14, "HSE06-D3(BJ)": 0.11, "rev-vdW-DF2": 0.03, "RPBE": 0.59, "ωB97M-V": 0.16}, {"member": "C₂H₄(g) → C₂H₄*", "note": "Its own record lists a doubt.", "r²SCAN+rVV10": 0.05, "CCSD(T) on a cluster": 0.15, "HSE06-D3(BJ)": 0.1, "rev-vdW-DF2": 0.05, "RPBE": 0.75, "ωB97M-V": 0.16}, {"member": "SiH₂(g) → SiH₂*", "note": "A path with no barrier was found."}], "agreement": {"margin": 0.03, "all methods but CCSD(T) on a cluster and RPBE": {"on_each_member's_sign": {"agree": 1, "disagree": 0, "too_close_to_tell": 1}, "on_each_pair's_order": {"agree": 0, "disagree": 0, "too_close_to_tell": 1}}, "all methods": {"on_each_member's_sign": {"agree": 1, "disagree": 0, "too_close_to_tell": 1}, "on_each_pair's_order": {"agree": 0, "disagree": 0, "too_close_to_tell": 1}}, "HSE06-D3(BJ) against r²SCAN+rVV10": {"on_each_member's_sign": {"agree": 2, "disagree": 0}, "on_each_pair's_order": {"agree": 0, "disagree": 0, "too_close_to_tell": 1}, "mean_difference": 0.055, "mean_absolute_difference_as_percent_of_the_mean_size": 110.0, "mean_absolute_difference_in_changes_between_members_as_percent_of_their_mean_size": null}, "rev-vdW-DF2 against r²SCAN+rVV10": {"on_each_member's_sign": {"agree": 1, "disagree": 0, "too_close_to_tell": 1}, "on_each_pair's_order": {"agree": 0, "disagree": 0, "too_close_to_tell": 1}, "mean_difference": -0.01, "mean_absolute_difference_as_percent_of_the_mean_size": 20.0, "mean_absolute_difference_in_changes_between_members_as_percent_of_their_mean_size": null}, "ωB97M-V against r²SCAN+rVV10": {"on_each_member's_sign": {"agree": 2, "disagree": 0}, "on_each_pair's_order": {"agree": 0, "disagree": 0, "too_close_to_tell": 1}, "mean_difference": 0.11, "mean_absolute_difference_as_percent_of_the_mean_size": 220.0, "mean_absolute_difference_in_changes_between_members_as_percent_of_their_mean_size": null}, "CCSD(T) on a cluster against r²SCAN+rVV10": {"on_each_member's_sign": {"agree": 2, "disagree": 0}, "on_each_pair's_order": {"agree": 0, "disagree": 0, "too_close_to_tell": 1}, "mean_difference": 0.095, "mean_absolute_difference_as_percent_of_the_mean_size": 190.0, "mean_absolute_difference_in_changes_between_members_as_percent_of_their_mean_size": null}, "RPBE against r²SCAN+rVV10": {"on_each_member's_sign": {"agree": 2, "disagree": 0}, "on_each_pair's_order": {"agree": 0, "disagree": 0, "too_close_to_tell": 1}, "mean_difference": 0.62, "mean_absolute_difference_as_percent_of_the_mean_size": 1240.0, "mean_absolute_difference_in_changes_between_members_as_percent_of_their_mean_size": null}}}, {"quantity": "the adsorption energy, in eV", "methods_and_checks": ["Plane-wave PAW DFT on slabs in the DFT code, with no zero-point terms. A learned potential proposed the structures, r²SCAN+rVV10 converged them, and any other method is a single point on those. This sort of step missed our check against measurements. Against the measured activation energy of acetylene's sticking on Si(001), with zero-point terms added and the lowest of our mechanisms, r²SCAN+rVV10 was 0.50 eV too low (311% of its size). On the same structures the error was 0.48 eV (302%) in HSE06-D3(BJ), 0.41 eV (255%) in rev-vdW-DF2, 0.01 eV (6%) in RPBE. An apparent activation energy of sticking is only a rough measure of the saddle's energy from the gas. RPBE has no dispersion term, so can put a state that dispersion binds, as it does a large adsorbed molecule, far too high. The methods' agreement is therefore also counted without it. A value “on a cluster” is a hybrid's on the slab, corrected to the named method on a cluster that is cut from it, and so isn't independent of that hybrid's."], "members": [{"member": "C₂H₂(g) → C₂H₂*", "r²SCAN+rVV10": -0.22, "CCSD(T) on a cluster": -0.25, "HSE06-D3(BJ)": -0.24, "rev-vdW-DF2": -0.21, "RPBE": 0.04, "ωB97M-V": -0.24}, {"member": "C₂H₄(g) → C₂H₄*", "note": "Its own record lists a doubt.", "r²SCAN+rVV10": -0.19, "CCSD(T) on a cluster": -0.23, "HSE06-D3(BJ)": -0.21, "rev-vdW-DF2": -0.17, "RPBE": 0.14, "ωB97M-V": -0.23}], "agreement": {"margin": 0.03, "all methods but CCSD(T) on a cluster and RPBE": {"on_each_member's_sign": {"agree": 2, "disagree": 0}, "on_each_pair's_order": {"agree": 0, "disagree": 0, "too_close_to_tell": 1}}, "all methods": {"on_each_member's_sign": {"agree": 0, "disagree": 2}, "on_each_pair's_order": {"agree": 0, "disagree": 0, "too_close_to_tell": 1}}, "HSE06-D3(BJ) against r²SCAN+rVV10": {"on_each_member's_sign": {"agree": 2, "disagree": 0}, "on_each_pair's_order": {"agree": 0, "disagree": 0, "too_close_to_tell": 1}, "mean_difference": -0.02, "mean_absolute_difference_as_percent_of_the_mean_size": 9.8, "mean_absolute_difference_in_changes_between_members_as_percent_of_their_mean_size": null}, "rev-vdW-DF2 against r²SCAN+rVV10": {"on_each_member's_sign": {"agree": 2, "disagree": 0}, "on_each_pair's_order": {"agree": 0, "disagree": 0, "too_close_to_tell": 1}, "mean_difference": 0.015, "mean_absolute_difference_as_percent_of_the_mean_size": 7.3, "mean_absolute_difference_in_changes_between_members_as_percent_of_their_mean_size": null}, "ωB97M-V against r²SCAN+rVV10": {"on_each_member's_sign": {"agree": 2, "disagree": 0}, "on_each_pair's_order": {"agree": 0, "disagree": 0, "too_close_to_tell": 1}, "mean_difference": -0.03, "mean_absolute_difference_as_percent_of_the_mean_size": 14.6, "mean_absolute_difference_in_changes_between_members_as_percent_of_their_mean_size": null}, "CCSD(T) on a cluster against r²SCAN+rVV10": {"on_each_member's_sign": {"agree": 2, "disagree": 0}, "on_each_pair's_order": {"agree": 0, "disagree": 0, "too_close_to_tell": 1}, "mean_difference": -0.035, "mean_absolute_difference_as_percent_of_the_mean_size": 17.1, "mean_absolute_difference_in_changes_between_members_as_percent_of_their_mean_size": null}, "RPBE against r²SCAN+rVV10": {"on_each_member's_sign": {"agree": 0, "disagree": 2}, "on_each_pair's_order": {"agree": 0, "disagree": 0, "too_close_to_tell": 1}, "mean_difference": 0.295, "mean_absolute_difference_as_percent_of_the_mean_size": 143.9, "mean_absolute_difference_in_changes_between_members_as_percent_of_their_mean_size": null}}}, {"quantity": "the reaction energy, in eV", "methods_and_checks": ["Plane-wave PAW DFT on slabs in the DFT code, with no zero-point terms. A learned potential proposed the structures, r²SCAN+rVV10 converged them, and any other method is a single point on those. This sort of step missed our check against measurements. Against the measured activation energy of acetylene's sticking on Si(001), with zero-point terms added and the lowest of our mechanisms, r²SCAN+rVV10 was 0.50 eV too low (311% of its size). On the same structures the error was 0.48 eV (302%) in HSE06-D3(BJ), 0.41 eV (255%) in rev-vdW-DF2, 0.01 eV (6%) in RPBE. An apparent activation energy of sticking is only a rough measure of the saddle's energy from the gas. RPBE has no dispersion term, so can put a state that dispersion binds, as it does a large adsorbed molecule, far too high. The methods' agreement is therefore also counted without it. A value “on a cluster” is a hybrid's on the slab, corrected to the named method on a cluster that is cut from it, and so isn't independent of that hybrid's."], "members": [{"member": "C₂H₂(g) → C₂H₂*", "r²SCAN+rVV10": -1.03, "CCSD(T) on a cluster": -1.0, "HSE06-D3(BJ)": -1.11, "rev-vdW-DF2": -0.95, "RPBE": -0.21, "ωB97M-V": -1.02}, {"member": "C₂H₄(g) → C₂H₄*", "note": "Its own record lists a doubt.", "r²SCAN+rVV10": -0.63, "CCSD(T) on a cluster": -0.67, "HSE06-D3(BJ)": -0.68, "rev-vdW-DF2": -0.53, "RPBE": 0.33, "ωB97M-V": -0.67}, {"member": "SiH₂(g) → SiH₂*", "note": "Its own record lists a doubt.", "r²SCAN+rVV10": -2.69, "CCSD(T) on a cluster": -2.65, "HSE06-D3(BJ)": -2.81, "rev-vdW-DF2": -2.52, "RPBE": -1.86, "ωB97M-V": -2.56}], "agreement": {"margin": 0.03, "all methods but CCSD(T) on a cluster and RPBE": {"on_each_member's_sign": {"agree": 3, "disagree": 0}, "on_each_pair's_order": {"agree": 3, "disagree": 0}}, "all methods": {"on_each_member's_sign": {"agree": 2, "disagree": 1}, "on_each_pair's_order": {"agree": 3, "disagree": 0}}, "HSE06-D3(BJ) against r²SCAN+rVV10": {"on_each_member's_sign": {"agree": 3, "disagree": 0}, "on_each_pair's_order": {"agree": 3, "disagree": 0}, "mean_difference": -0.0833, "mean_absolute_difference_as_percent_of_the_mean_size": 5.7, "mean_absolute_difference_in_changes_between_members_as_percent_of_their_mean_size": 3.4}, "rev-vdW-DF2 against r²SCAN+rVV10": {"on_each_member's_sign": {"agree": 3, "disagree": 0}, "on_each_pair's_order": {"agree": 3, "disagree": 0}, "mean_difference": 0.117, "mean_absolute_difference_as_percent_of_the_mean_size": 8.0, "mean_absolute_difference_in_changes_between_members_as_percent_of_their_mean_size": 4.4}, "ωB97M-V against r²SCAN+rVV10": {"on_each_member's_sign": {"agree": 3, "disagree": 0}, "on_each_pair's_order": {"agree": 3, "disagree": 0}, "mean_difference": 0.0333, "mean_absolute_difference_as_percent_of_the_mean_size": 4.1, "mean_absolute_difference_in_changes_between_members_as_percent_of_their_mean_size": 8.3}, "CCSD(T) on a cluster against r²SCAN+rVV10": {"on_each_member's_sign": {"agree": 3, "disagree": 0}, "on_each_pair's_order": {"agree": 3, "disagree": 0}, "mean_difference": 0.01, "mean_absolute_difference_as_percent_of_the_mean_size": 2.5, "mean_absolute_difference_in_changes_between_members_as_percent_of_their_mean_size": 3.9}, "RPBE against r²SCAN+rVV10": {"on_each_member's_sign": {"agree": 2, "disagree": 1}, "on_each_pair's_order": {"agree": 3, "disagree": 0}, "mean_difference": 0.87, "mean_absolute_difference_as_percent_of_the_mean_size": 60.0, "mean_absolute_difference_in_changes_between_members_as_percent_of_their_mean_size": 6.8}}}]}